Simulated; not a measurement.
{"formula": "CaV2O2F8", "space_group": "C2/m", "property": "relaxed structure and formation energy", "method": {"name": "r²SCAN+rVV10", "program": "dft", "known_error": "On layered crystals in our tests, it missed measured formation enthalpies by 0.08 eV per atom and volumes by 1.9% on average; but in 131 F-rich crystals, r²SCAN+rVV10, mostly without a U, made every volume smaller than the measured one, by 6% on average. Its competing phases and elements may have used any of our builds. Put on one zero, their energies agreed within 0.13 meV per atom in nine of ten, but about one magnetic run in fifty ended in another state."}, "notes": ["The hull is built from a list of measured and predicted phases of these elements, in the same method. Most of those were relaxed by a learned potential and then loosely by DFT, which in a few left the potential's cell as it was.", "In our tests the cohesive energies of 22 transition metals missed by 0.4 eV per atom on average, and a compound carries its elements' errors in proportion.", "A label such as F1 counts that element's sites, in the structure's order.", "The formation energy is relative to fcc Ca, bcc V, O₂ molecules and F₂ molecules.", "Our list of phases has no other structure of this formula, so none was compared.", "In our tests on thirteen oxides of pentavalent V, the gap in r²SCAN was from 13% narrower than the measured one to 30% wider, and more often wider."], "caution": "Some of these results are doubtful; see the notes after them.", "structure": {"cell": {"a": 7.203, "b": 7.286, "c": 7.346, "beta": 114.72}, "sites": [["Ca", "2a", 0, 0, 0], ["V", "4i", 0.3471, 0, 0.7496], ["O", "4i", 0.3286, 0, 0.5317], ["F", "4i", 0.0877, 0, 0.7233], ["F", "4i", 0.3722, 0, 0.0897], ["F", "8j", 0.1428, 0.2565, 0.1939]], "relaxed_in": "r²SCAN+rVV10", "before_relaxation": {"source": "a guess, made by putting other elements into another crystal's structure, and relaxing or resizing it with learned potentials", "space_group": "C2/m", "cell": {"a": 7.579, "b": 7.18, "c": 7.719, "beta": 112.03}, "sites": [["Ca", "2a", 0, 0, 0], ["V", "4i", 0.3527, 0, 0.7664], ["O", "4i", 0.3321, 0, 0.5558], ["F", "4i", 0.1093, 0, 0.7567], ["F", "4i", 0.3876, 0, 0.0957], ["F", "8j", 0.141, 0.2511, 0.18]]}}, "values": {"formation_energy_eV_per_atom": -3.25, "energy_above_hull_meV_per_atom": 0, "cohesive_energy_eV_per_atom": 5.16, "band_gap_eV": 3.63, "gap_is_direct": false, "least_direct_gap_eV": 3.68, "density_g_per_cm3": 3.09, "volume_Å3_per_atom": 13.47, "magnetic_order": "none", "dimensions_of_bonding": 2, "is_polar": false, "nearest_neighbours_Å": {"V–O": 1.55, "V–F": 1.8, "Ca–F": 2.31}, "neighbours": {"Ca": "8 F (4 at 2.31, 2 at 2.37 and 2 at 2.48 Å) [CaF₈ cube]", "V": "1 O at 1.55 Å and 5 F (4 at 1.80 to 1.87 and 1 at 2.43 Å)", "O": "1 V at 1.55 Å", "F1": "1 V at 1.80 Å and 1 Ca at 2.37 Å", "F2": "2 V at 1.87 and 2.43 Å and 1 Ca at 2.48 Å", "F3": "1 V at 1.82 Å and 1 Ca at 2.31 Å"}, "shortest_distances_of_other_pairs_Å": {"V–V": 3.41, "Ca–V": 3.67}, "lowest_mixture_of_other_formulas": [{"formula": "VOF3", "space_group": "P-1", "share_of_atoms": 0.769, "formation_energy_eV_per_atom": -2.891, "structure_is_from": "our own calculations"}, {"formula": "CaF2", "space_group": "Fm-3m", "share_of_atoms": 0.231, "formation_energy_eV_per_atom": -4.289, "structure_is_from": "the Materials Project"}], "energy_above_that_mixture_meV_per_atom": -36}, "notes_on_the_results": {"notes": ["A learned potential took the relaxation's first steps, and DFT finished it. Its relaxation looked for no distortion of lower symmetry, except any that an order of spins or orbitals brings. A separate calculation of its harmonic phonons, in the same method, gave an imaginary mode. That may mean that the crystal would distort at 0 K. These values are for the structure as given.", "Through its 8 F, Ca shares edges with 2 V, and corners with 6 V. Through its 1 O and 5 F, V shares edges with 1 Ca and 1 V, and corners with 3 Ca.", "The strongest bonds, judged by their lengths, form layers, and the shortest contact between those is O–O at 2.70 Å.", "No moments survive from a start with parallel spins.", "The band gap is indirect, from the zone-boundary point k = (0.5, 0.5, −0.5) to Γ. The least direct gap lies at Γ. Here k is in the reciprocal axes of the conventional cell."]}, "run_times": {"relaxation_and_ground_state": ["The learned potential PET-OMat, first guess at the structure, which DFT may not use (13 atoms): 12 s on 4 vCPUs (AMD EPYC).", "r²SCAN+rVV10 single point (13 atoms, 48 k-points, spin-polarised): 14 s on 4 vCPUs (AMD EPYC).", "r²SCAN+rVV10 relaxation, 3 runs (13 atoms): from 8 s (75 k-points, 2 steps) to 10 s (48 k-points, 11 steps) on 16 vCPUs (AMD EPYC), summing to 27 s.", "r²SCAN+rVV10 single point with band energies, 2 runs (13 atoms, 75 k-points): 7 s (bands at 53 k-points) and 8 s (bands at 109 k-points) on 16 vCPUs (AMD EPYC).", "Together these used 13 vCPU-minutes."]}}